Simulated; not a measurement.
{"material": "amorphous Hf₀.₆Si₀.₄O₁.₄₅N₀.₃₆ on GaN", "family": "amorphous insulators on GaN and silicon carbide", "design": {"channel": "GaN", "host": "Hf", "guest": "Si", "share": 0.4, "nitrogen": 0.2}, "what": "one periodic stack of amorphous Hf₀.₆Si₀.₄O₁.₄₅N₀.₃₆ and GaN(0001), with two interfaces", "formula": "Ga120Hf24H18N136O65Si16", "method": "Quenched from the melt with the learned potential PET-MAD, and partly relaxed in r²SCAN with the channel's inner planes held. The barriers use this stack's line-up, HSE06 edges for the channel, and dielectric-dependent PBE0 edges for the vibrating glass. The channel is two mirrored halves, whose backs are capped with hydrogen and face each other across a gap.", "check_against_measurements": {"summary": "Barriers for holes were compared with 18 photoemission values from three groups, mostly of simple oxides on GaN. A change of insulator within one group's values was 0.63 eV off, against 1.03 eV for predicting no change, but among the metal oxides alone it was hardly better than predicting no change. Barriers for electrons failed the same check (1.6 eV off, no better than no change), and oxynitrides, the interface's own dipole and the other properties are unchecked.", "properties": {"barrier for holes": {"bar": "missed, with an error in a change of 0.63 eV, where 0.5 was allowed and predicting no change gives 1.03", "least_change_taken_as_resolved": "0.65 eV"}}, "failed": {"barrier for electrons": "an error in a change of 1.63 eV, against a bar of 0.50 and 1.60 for predicting no change"}}, "known_limit": "Against 12 measured cases on GaN and SiC, ten of this method's conduction edges were within about 0.8 eV, as often high as low. MgO's was about 3 eV too low, and that of an oxide of Al and Ti 1.5 eV too high. So a change in the barrier for electrons between insulators was no better than predicting none.", "caveats": ["By our own rule, a cell is partly crystallised if its cations' strongest Bragg peak is over half a perfect crystal's. Glassy ones have 0.15 to 0.4 of it, and some lie between.", "The hybrid's gaps of these glasses can miss those of real films by about 2 eV either way. Silica's is 9.9 eV against a measured 8.9 (Afanas'ev and Stesmans, 2000), and MgO's barriers on GaN are 2.3 eV for holes and 0.1 for electrons, against a measured 1.2 and 2.8 (Supardan and colleagues, 2019)."], "against_photoemission": "This very pair wasn't compared. In the check's HfO₂ on GaN, the barrier for holes is 0.31 eV above the median of 2 series of measurements (whose values span 1.3 eV). Nitrogen moves the valence edge, and this design may miss by another amount.", "quench_ps": 13.8, "partly_crystallised": false, "strongest_bragg_peak_of_the_cations": 0.209, "barriers_ev": {"electrons": 2.218, "holes": 0.361}, "r2scan_gap_at_one_k_point_ev": 1.142, "largest_force_left_ev_angstrom": 0.135, "structure_from_learned_potential": {"lattice_angstrom": [[9.567, 5.524, 0.0], [-9.567, 5.524, 0.0], [0.0, 0.0, 45.923]], "sites_fractional": [["Ga", 0.0024, 0.5021, 0.6035], ["Ga", 0.1657, 0.8383, 0.6103], ["Ga", 0.0063, 0.0035, 0.6133], ["Ga", 0.1727, 0.3359, 0.6107], ["Ga", 0.335, 0.6724, 0.6105], ["Ga", 0.3442, 0.1682, 0.6142], ["Ga", 0.4995, 0.5096, 0.6114], ["Ga", 0.6727, 0.8402, 0.6095], ["Ga", 0.5003, 0.9986, 0.6082], ["Ga", 0.6706, 0.3354, 0.6119], ["Ga", 0.8257, 0.6663, 0.6132], ["Ga", 0.8386, 0.1694, 0.6097], ["N", 0.1685, 0.6707, 0.5965], ["N", 0.3368, 0.0052, 0.5961], ["N", 0.1763, 0.1681, 0.5983], ["N", 0.3335, 0.5059, 0.5964], ["N", 0.5008, 0.8323, 0.5957], ["N", 0.5031, 0.3401, 0.5997], ["N", 0.6651, 0.6692, 0.5956], ["N", 0.8428, 0.0053, 0.5963], ["N", 0.6693, 0.1682, 0.5971], ["N", 0.8348, 0.5026, 0.5977], ["N", 0.995, 0.8317, 0.5983], ["N", 0.004, 0.336, 0.596], ["Ga", 0.1689, 0.6689, 0.5534], ["Ga", 0.3338, 0.0017, 0.554], ["Ga", 0.168, 0.1658, 0.5553], ["Ga", 0.3338, 0.501, 0.5542], ["Ga", 0.5004, 0.8326, 0.5537], ["Ga", 0.4992, 0.3338, 0.5555], ["Ga", 0.6662, 0.6669, 0.5541], ["Ga", 0.8352, 0.0001, 0.5543], ["Ga", 0.6671, 0.1669, 0.5543], ["Ga", 0.8316, 0.5008, 0.554], ["Ga", 0.9983, 0.8333, 0.5553], ["Ga", 0.0006, 0.3319, 0.5533], ["N", 0.0, 0.5, 0.5405], ["N", 0.1667, 0.8333, 0.5405], ["N", 0.0, 0.0, 0.5405], ["N", 0.1667, 0.3333, 0.5405], ["N", 0.3333, 0.6667, 0.5405], ["N", 0.3333, 0.1667, 0.5405], ["N", 0.5, 0.5, 0.5405], ["N", 0.6667, 0.8333, 0.5405], ["N", 0.5, 0.0, 0.5405], ["N", 0.6667, 0.3333, 0.5405], ["N", 0.8333, 0.6667, 0.5405], ["N", 0.8333, 0.1667, 0.5405], ["Ga", 0.0, 0.5, 0.4979], ["Ga", 0.1667, 0.8333, 0.4979], ["Ga", 0.0, 0.0, 0.4979], ["Ga", 0.1667, 0.3333, 0.4979], ["Ga", 0.3333, 0.6667, 0.4979], ["Ga", 0.3333, 0.1667, 0.4979], ["Ga", 0.5, 0.5, 0.4979], ["Ga", 0.6667, 0.8333, 0.4979], ["Ga", 0.5, 0.0, 0.4979], ["Ga", 0.6667, 0.3333, 0.4979], ["Ga", 0.8333, 0.6667, 0.4979], ["Ga", 0.8333, 0.1667, 0.4979], ["N", 0.1667, 0.6667, 0.4839], ["N", 0.3333, 1.0, 0.4839], ["N", 0.1667, 0.1667, 0.4839], ["N", 0.3333, 0.5, 0.4839], ["N", 0.5, 0.8333, 0.4839], ["N", 0.5, 0.3333, 0.4839], ["N", 0.6667, 0.6667, 0.4839], ["N", 0.8333, 1.0, 0.4839], ["N", 0.6667, 0.1667, 0.4839], ["N", 0.8333, 0.5, 0.4839], ["N", 0.0, 0.8333, 0.4839], ["N", 1.0, 0.3333, 0.4839], ["Ga", 0.1667, 0.6667, 0.4413], ["Ga", 0.3333, 1.0, 0.4413], ["Ga", 0.1667, 0.1667, 0.4413], ["Ga", 0.3333, 0.5, 0.4413], ["Ga", 0.5, 0.8333, 0.4413], ["Ga", 0.5, 0.3333, 0.4413], ["Ga", 0.6667, 0.6667, 0.4413], ["Ga", 0.8333, 1.0, 0.4413], ["Ga", 0.6667, 0.1667, 0.4413], ["Ga", 0.8333, 0.5, 0.4413], ["Ga", 0.0, 0.8333, 0.4413], ["Ga", 1.0, 0.3333, 0.4413], ["N", 0.0, 0.5, 0.4274], ["N", 0.1667, 0.8333, 0.4274], ["N", 0.0, 0.0, 0.4274], ["N", 0.1667, 0.3333, 0.4274], ["N", 0.3333, 0.6667, 0.4274], ["N", 0.3333, 0.1667, 0.4274], ["N", 0.5, 0.5, 0.4274], ["N", 0.6667, 0.8333, 0.4274], ["N", 0.5, 0.0, 0.4274], ["N", 0.6667, 0.3333, 0.4274], ["N", 0.8333, 0.6667, 0.4274], ["N", 0.8333, 0.1667, 0.4274], ["Ga", 0.0, 0.5, 0.3848], ["Ga", 0.1667, 0.8333, 0.3848], ["Ga", 0.0, 0.0, 0.3848], ["Ga", 0.1667, 0.3333, 0.3848], ["Ga", 0.3333, 0.6667, 0.3848], ["Ga", 0.3333, 0.1667, 0.3848], ["Ga", 0.5, 0.5, 0.3848], ["Ga", 0.6667, 0.8333, 0.3848], ["Ga", 0.5, 0.0, 0.3848], ["Ga", 0.6667, 0.3333, 0.3848], ["Ga", 0.8333, 0.6667, 0.3848], ["Ga", 0.8333, 0.1667, 0.3848], ["N", 0.1667, 0.6667, 0.3708], ["N", 0.3333, 1.0, 0.3708], ["N", 0.1667, 0.1667, 0.3708], ["N", 0.3333, 0.5, 0.3708], ["N", 0.5, 0.8333, 0.3708], ["N", 0.5, 0.3333, 0.3708], ["N", 0.6667, 0.6667, 0.3708], ["N", 0.8333, 1.0, 0.3708], ["N", 0.6667, 0.1667, 0.3708], ["N", 0.8333, 0.5, 0.3708], ["N", 0.0, 0.8333, 0.3708], ["N", 1.0, 0.3333, 0.3708], ["H", 0.3333, 1.0, 0.3486], ["H", 0.1667, 0.1667, 0.3486], ["H", 0.3333, 0.5, 0.3486], ["H", 0.5, 0.8333, 0.3486], ["H", 0.6667, 0.6667, 0.3486], ["H", 0.6667, 0.1667, 0.3486], ["H", 0.8333, 0.5, 0.3486], ["H", 0.0, 0.8333, 0.3486], ["H", 1.0, 0.3333, 0.3486], ["Ga", 0.0036, 0.4979, 0.0008], ["Ga", 0.1714, 0.8325, 0.0002], ["Ga", 0.9922, 0.9873, 0.0001], ["Ga", 0.167, 0.3324, 0.0031], ["Ga", 0.3368, 0.6642, 0.999], ["Ga", 0.3349, 0.1651, 0.0055], ["Ga", 0.4985, 0.4908, 0.9983], ["Ga", 0.6693, 0.8333, 0.9995], ["Ga", 0.5005, 0.0008, 0.9999], ["Ga", 0.6764, 0.3323, 0.9988], ["Ga", 0.8408, 0.6631, 0.0012], ["Ga", 0.8387, 0.1594, 0.996], ["N", 0.1715, 0.6666, 0.0137], ["N", 0.3366, 0.9984, 0.0156], ["N", 0.1618, 0.1609, 0.014], ["N", 0.3371, 0.4989, 0.0147], ["N", 0.4983, 0.8331, 0.0132], ["N", 0.5083, 0.3315, 0.014], ["N", 0.669, 0.662, 0.0123], ["N", 0.8317, 0.9972, 0.0148], ["N", 0.6717, 0.1634, 0.0119], ["N", 0.837, 0.4963, 0.0145], ["N", 0.0052, 0.8301, 0.0149], ["N", 0.9969, 0.3267, 0.0141], ["Ga", 0.1678, 0.6668, 0.0563], ["Ga", 0.334, 0.9986, 0.0575], ["Ga", 0.1647, 0.1654, 0.0571], ["Ga", 0.3346, 0.5009, 0.0568], ["Ga", 0.4995, 0.8332, 0.0561], ["Ga", 0.5027, 0.3348, 0.0567], ["Ga", 0.6669, 0.6663, 0.0556], ["Ga", 0.8326, 0.0002, 0.0565], ["Ga", 0.6681, 0.1663, 0.0555], ["Ga", 0.8339, 0.4994, 0.0568], ["Ga", 0.001, 0.8333, 0.0569], ["Ga", 0.9982, 0.3316, 0.0565], ["N", 0.0, 0.5, 0.0705], ["N", 0.1667, 0.8333, 0.0705], ["N", 0.0, 0.0, 0.0705], ["N", 0.1667, 0.3333, 0.0705], ["N", 0.3333, 0.6667, 0.0705], ["N", 0.3333, 0.1667, 0.0705], ["N", 0.5, 0.5, 0.0705], ["N", 0.6667, 0.8333, 0.0705], ["N", 0.5, 0.0, 0.0705], ["N", 0.6667, 0.3333, 0.0705], ["N", 0.8333, 0.6667, 0.0705], ["N", 0.8333, 0.1667, 0.0705], ["Ga", 0.0, 0.5, 0.1131], ["Ga", 0.1667, 0.8333, 0.1131], ["Ga", 0.0, 0.0, 0.1131], ["Ga", 0.1667, 0.3333, 0.1131], ["Ga", 0.3333, 0.6667, 0.1131], ["Ga", 0.3333, 0.1667, 0.1131], ["Ga", 0.5, 0.5, 0.1131], ["Ga", 0.6667, 0.8333, 0.1131], ["Ga", 0.5, 0.0, 0.1131], ["Ga", 0.6667, 0.3333, 0.1131], ["Ga", 0.8333, 0.6667, 0.1131], ["Ga", 0.8333, 0.1667, 0.1131], ["N", 0.1667, 0.6667, 0.127], ["N", 0.3333, 1.0, 0.127], ["N", 0.1667, 0.1667, 0.127], ["N", 0.3333, 0.5, 0.127], ["N", 0.5, 0.8333, 0.127], ["N", 0.5, 0.3333, 0.127], ["N", 0.6667, 0.6667, 0.127], ["N", 0.8333, 1.0, 0.127], ["N", 0.6667, 0.1667, 0.127], ["N", 0.8333, 0.5, 0.127], ["N", 0.0, 0.8333, 0.127], ["N", 1.0, 0.3333, 0.127], ["Ga", 0.1667, 0.6667, 0.1697], ["Ga", 0.3333, 1.0, 0.1697], ["Ga", 0.1667, 0.1667, 0.1697], ["Ga", 0.3333, 0.5, 0.1697], ["Ga", 0.5, 0.8333, 0.1697], ["Ga", 0.5, 0.3333, 0.1697], ["Ga", 0.6667, 0.6667, 0.1697], ["Ga", 0.8333, 1.0, 0.1697], ["Ga", 0.6667, 0.1667, 0.1697], ["Ga", 0.8333, 0.5, 0.1697], ["Ga", 0.0, 0.8333, 0.1697], ["Ga", 1.0, 0.3333, 0.1697], ["N", 0.0, 0.5, 0.1836], ["N", 0.1667, 0.8333, 0.1836], ["N", 0.0, 0.0, 0.1836], ["N", 0.1667, 0.3333, 0.1836], ["N", 0.3333, 0.6667, 0.1836], ["N", 0.3333, 0.1667, 0.1836], ["N", 0.5, 0.5, 0.1836], ["N", 0.6667, 0.8333, 0.1836], ["N", 0.5, 0.0, 0.1836], ["N", 0.6667, 0.3333, 0.1836], ["N", 0.8333, 0.6667, 0.1836], ["N", 0.8333, 0.1667, 0.1836], ["Ga", 0.0, 0.5, 0.2262], ["Ga", 0.1667, 0.8333, 0.2262], ["Ga", 0.0, 0.0, 0.2262], ["Ga", 0.1667, 0.3333, 0.2262], ["Ga", 0.3333, 0.6667, 0.2262], ["Ga", 0.3333, 0.1667, 0.2262], ["Ga", 0.5, 0.5, 0.2262], ["Ga", 0.6667, 0.8333, 0.2262], ["Ga", 0.5, 0.0, 0.2262], ["Ga", 0.6667, 0.3333, 0.2262], ["Ga", 0.8333, 0.6667, 0.2262], ["Ga", 0.8333, 0.1667, 0.2262], ["N", 0.1667, 0.6667, 0.2402], ["N", 0.3333, 1.0, 0.2402], ["N", 0.1667, 0.1667, 0.2402], ["N", 0.3333, 0.5, 0.2402], ["N", 0.5, 0.8333, 0.2402], ["N", 0.5, 0.3333, 0.2402], ["N", 0.6667, 0.6667, 0.2402], ["N", 0.8333, 1.0, 0.2402], ["N", 0.6667, 0.1667, 0.2402], ["N", 0.8333, 0.5, 0.2402], ["N", 0.0, 0.8333, 0.2402], ["N", 1.0, 0.3333, 0.2402], ["H", 0.3333, 1.0, 0.2624], ["H", 0.1667, 0.1667, 0.2624], ["H", 0.3333, 0.5, 0.2624], ["H", 0.5, 0.8333, 0.2624], ["H", 0.6667, 0.6667, 0.2624], ["H", 0.6667, 0.1667, 0.2624], ["H", 0.8333, 0.5, 0.2624], ["H", 0.0, 0.8333, 0.2624], ["H", 1.0, 0.3333, 0.2624], ["Si", 0.6432, 0.6867, 0.662], ["N", 0.1052, 0.6555, 0.7388], ["O", 0.8979, 0.6612, 0.9618], ["O", 0.8916, 0.3444, 0.7491], ["Si", 0.335, 0.8528, 0.6636], ["O", 0.7862, 0.2786, 0.802], ["O", 0.223, 0.8727, 0.8085], ["O", 0.7318, 0.3457, 0.9587], ["O", 0.323, 0.6253, 0.9574], ["O", 0.6515, 0.516, 0.813], ["O", 0.6889, 0.3903, 0.7721], ["Hf", 0.0242, 0.189, 0.677], ["N", 0.7426, 0.6806, 0.9256], ["N", 0.5132, 0.6782, 0.8945], ["Si", 0.1295, 0.3189, 0.8519], ["O", 0.1461, 0.458, 0.9143], ["Hf", 0.9842, 0.4293, 0.8191], ["O", 0.6771, 0.3206, 0.6516], ["Hf", 0.7436, 0.5284, 0.6887], ["O", 0.0576, 0.2733, 0.8181], ["O", 0.645, 0.663, 0.6975], ["O", 0.4337, 0.2685, 0.7474], ["O", 0.62, 0.142, 0.7547], ["Hf", 0.2302, 0.7609, 0.7737], ["O", 0.272, 0.037, 0.8588], ["Hf", 0.2962, 0.2849, 0.9383], ["O", 0.3927, 0.1575, 0.6571], ["O", 0.8525, 0.0637, 0.6993], ["O", 0.8957, 0.5321, 0.8343], ["O", 0.1761, 0.3528, 0.9617], ["Hf", 0.2836, 0.5107, 0.6757], ["O", 0.1844, 0.1709, 0.7002], ["Hf", 0.4086, 0.7941, 0.8825], ["O", 0.0508, 0.8405, 0.707], ["Si", 0.6738, 0.1012, 0.8726], ["Hf", 0.5253, 0.7071, 0.7281], ["O", 0.1293, 0.5545, 0.7893], ["O", 0.3368, 0.9808, 0.7538], ["N", 0.4053, 0.1519, 0.8029], ["Hf", 0.285, 0.3033, 0.7323], ["O", 0.7144, 0.0011, 0.8539], ["N", 0.3566, 0.5092, 0.7184], ["O", 0.459, 0.805, 0.8407], ["Hf", 0.7783, 0.4964, 0.9258], ["O", 0.835, 0.62, 0.7307], ["O", 0.4985, 0.3246, 0.8521], ["Si", 0.7149, 0.8914, 0.7702], ["N", 0.5258, 0.0166, 0.8944], ["O", 0.9329, 0.8465, 0.8627], ["N", 0.1965, 0.8607, 0.6496], ["Hf", 0.496, 0.9754, 0.7297], ["O", 0.6231, 0.3063, 0.9099], ["Hf", 0.4755, 0.485, 0.8687], ["O", 0.4875, 0.0452, 0.9571], ["O", 0.3083, 0.0693, 0.9154], ["Si", 0.9213, 0.0526, 0.9384], ["O", 0.3307, 0.9148, 0.696], ["Si", 0.2576, 0.0226, 0.8224], ["Si", 0.5486, 0.2265, 0.6743], ["Hf", 0.0623, 0.1351, 0.7883], ["O", 0.1431, 0.314, 0.7592], ["O", 0.1263, 0.0482, 0.8169], ["O", 0.848, 0.9665, 0.9079], ["O", 0.4788, 0.562, 0.6514], ["Si", 0.3283, 0.0186, 0.9482], ["O", 0.9422, 0.5716, 0.689], ["Hf", 0.8308, 0.6679, 0.8356], ["O", 0.7927, 0.1948, 0.896], ["O", 0.6972, 0.5818, 0.872], ["N", 0.6825, 0.8445, 0.6501], ["N", 0.8371, 0.1341, 0.9541], ["Hf", 0.6862, 0.1652, 0.933], ["O", 0.8813, 0.9944, 0.7743], ["Hf", 0.1786, 0.985, 0.6801], ["O", 0.0499, 0.0309, 0.6537], ["Si", 0.0843, 0.5285, 0.8898], ["O", 0.8935, 0.7305, 0.7947], ["O", 0.0226, 0.8529, 0.9166], ["O", 0.853, 0.1601, 0.6493], ["O", 0.6439, 0.9159, 0.799], ["O", 0.089, 0.1354, 0.926], ["Hf", 0.7417, 0.784, 0.8862], ["O", 0.0902, 0.3833, 0.7008], ["Hf", 0.6893, 0.0035, 0.6745], ["O", 0.4874, 0.9582, 0.6478], ["Hf", 0.4647, 0.1761, 0.8831], ["N", 0.9229, 0.9303, 0.9621], ["O", 0.2139, 0.8719, 0.961], ["Hf", 0.0889, 0.4558, 0.7411], ["N", 0.4672, 0.4566, 0.9576], ["Si", 0.6204, 0.8661, 0.8321], ["O", 0.5667, 0.3499, 0.6963], ["O", 0.6551, 0.9325, 0.7421], ["Hf", 0.0906, 0.0067, 0.8866], ["Hf", 0.7404, 0.6018, 0.7711], ["O", 0.5196, 0.8419, 0.6979], ["O", 0.6774, 0.7602, 0.8403], ["Hf", 0.5375, 0.6471, 0.9388], ["Si", 0.9053, 0.7925, 0.942], ["O", 0.39, 0.3401, 0.8997], ["O", 0.6245, 0.1913, 0.8516], ["N", 0.7513, 0.6266, 0.6509], ["N", 0.0521, 0.4171, 0.8601], ["N", 0.1768, 0.3497, 0.6504], ["Si", 0.9983, 0.6801, 0.7168], ["O", 0.3945, 0.7752, 0.7524], ["O", 0.3061, 0.6895, 0.6546], ["N", 0.2106, 0.6932, 0.8852], ["O", 0.615, 0.8134, 0.9616], ["N", 0.6475, 0.7159, 0.7631], ["Si", 0.1681, 0.4905, 0.9485], ["Si", 0.3529, 0.1274, 0.7672], ["O", 0.2986, 0.426, 0.8484], ["O", 0.1965, 0.1123, 0.7619], ["O", 0.5918, 0.123, 0.6926], ["O", 0.0986, 0.1777, 0.8687], ["Si", 0.7472, 0.2822, 0.7668], ["Hf", 0.604, 0.3103, 0.8173], ["O", 0.9351, 0.5136, 0.9037], ["O", 0.0416, 0.5007, 0.9622], ["O", 0.3213, 0.1499, 0.9648]]}, "structure_after_r2scan": {"lattice_angstrom": [[9.567, 5.524, 0.0], [-9.567, 5.524, 0.0], [0.0, 0.0, 45.923]], "sites_fractional": [["Ga", 0.0, 0.5005, 0.6042], ["Ga", 0.1618, 0.8365, 0.6106], ["Ga", 0.0027, 0.0019, 0.6134], ["Ga", 0.1691, 0.3342, 0.6111], ["Ga", 0.3327, 0.6709, 0.611], ["Ga", 0.3406, 0.1665, 0.6146], ["Ga", 0.4968, 0.5084, 0.6118], ["Ga", 0.6698, 0.8392, 0.61], ["Ga", 0.4963, 0.9968, 0.6085], ["Ga", 0.6665, 0.3325, 0.6117], ["Ga", 0.821, 0.6637, 0.6138], ["Ga", 0.8346, 0.1675, 0.61], ["N", 0.1662, 0.6693, 0.5967], ["N", 0.3335, 0.0039, 0.5961], ["N", 0.1732, 0.1667, 0.5985], ["N", 0.3309, 0.5046, 0.5966], ["N", 0.4979, 0.8314, 0.5958], ["N", 0.4998, 0.3387, 0.5996], ["N", 0.662, 0.6682, 0.5958], ["N", 0.8399, 0.0041, 0.5965], ["N", 0.6656, 0.1655, 0.5968], ["N", 0.8319, 0.5009, 0.5979], ["N", 0.991, 0.83, 0.5983], ["N", 0.0004, 0.334, 0.5961], ["Ga", 0.1686, 0.6687, 0.5537], ["Ga", 0.3336, 0.0017, 0.5543], ["Ga", 0.168, 0.1658, 0.5556], ["Ga", 0.3335, 0.5009, 0.5545], ["Ga", 0.5001, 0.8326, 0.5539], ["Ga", 0.4986, 0.3337, 0.5557], ["Ga", 0.6659, 0.6668, 0.5544], ["Ga", 0.8349, 0.0, 0.5545], ["Ga", 0.6666, 0.1663, 0.5544], ["Ga", 0.8314, 0.5008, 0.5544], ["Ga", 0.9976, 0.833, 0.5555], ["Ga", 0.0002, 0.3319, 0.5536], ["N", 0.0, 0.5, 0.5405], ["N", 0.1667, 0.8333, 0.5405], ["N", 0.0, 0.0, 0.5405], ["N", 0.1667, 0.3333, 0.5405], ["N", 0.3333, 0.6667, 0.5405], ["N", 0.3333, 0.1667, 0.5405], ["N", 0.5, 0.5, 0.5405], ["N", 0.6667, 0.8333, 0.5405], ["N", 0.5, 0.0, 0.5405], ["N", 0.6667, 0.3333, 0.5405], ["N", 0.8333, 0.6667, 0.5405], ["N", 0.8333, 0.1667, 0.5405], ["Ga", 0.0, 0.5, 0.4979], ["Ga", 0.1667, 0.8333, 0.4979], ["Ga", 0.0, 0.0, 0.4979], ["Ga", 0.1667, 0.3333, 0.4979], ["Ga", 0.3333, 0.6667, 0.4979], ["Ga", 0.3333, 0.1667, 0.4979], ["Ga", 0.5, 0.5, 0.4979], ["Ga", 0.6667, 0.8333, 0.4979], ["Ga", 0.5, 0.0, 0.4979], ["Ga", 0.6667, 0.3333, 0.4979], ["Ga", 0.8333, 0.6667, 0.4979], ["Ga", 0.8333, 0.1667, 0.4979], ["N", 0.1667, 0.6667, 0.4839], ["N", 0.3333, 1.0, 0.4839], ["N", 0.1667, 0.1667, 0.4839], ["N", 0.3333, 0.5, 0.4839], ["N", 0.5, 0.8333, 0.4839], ["N", 0.5, 0.3333, 0.4839], ["N", 0.6667, 0.6667, 0.4839], ["N", 0.8333, 1.0, 0.4839], ["N", 0.6667, 0.1667, 0.4839], ["N", 0.8333, 0.5, 0.4839], ["N", 0.0, 0.8333, 0.4839], ["N", 1.0, 0.3333, 0.4839], ["Ga", 0.1667, 0.6667, 0.4413], ["Ga", 0.3333, 1.0, 0.4413], ["Ga", 0.1667, 0.1667, 0.4413], ["Ga", 0.3333, 0.5, 0.4413], ["Ga", 0.5, 0.8333, 0.4413], ["Ga", 0.5, 0.3333, 0.4413], ["Ga", 0.6667, 0.6667, 0.4413], ["Ga", 0.8333, 1.0, 0.4413], ["Ga", 0.6667, 0.1667, 0.4413], ["Ga", 0.8333, 0.5, 0.4413], ["Ga", 0.0, 0.8333, 0.4413], ["Ga", 1.0, 0.3333, 0.4413], ["N", 0.0, 0.5, 0.4274], ["N", 0.1667, 0.8333, 0.4274], ["N", 0.0, 0.0, 0.4274], ["N", 0.1667, 0.3333, 0.4274], ["N", 0.3333, 0.6667, 0.4274], ["N", 0.3333, 0.1667, 0.4274], ["N", 0.5, 0.5, 0.4274], ["N", 0.6667, 0.8333, 0.4274], ["N", 0.5, 0.0, 0.4274], ["N", 0.6667, 0.3333, 0.4274], ["N", 0.8333, 0.6667, 0.4274], ["N", 0.8333, 0.1667, 0.4274], ["Ga", 0.0, 0.5, 0.3848], ["Ga", 0.1667, 0.8333, 0.3848], ["Ga", 0.0, 0.0, 0.3848], ["Ga", 0.1667, 0.3333, 0.3848], ["Ga", 0.3333, 0.6667, 0.3848], ["Ga", 0.3333, 0.1667, 0.3848], ["Ga", 0.5, 0.5, 0.3848], ["Ga", 0.6667, 0.8333, 0.3848], ["Ga", 0.5, 0.0, 0.3848], ["Ga", 0.6667, 0.3333, 0.3848], ["Ga", 0.8333, 0.6667, 0.3848], ["Ga", 0.8333, 0.1667, 0.3848], ["N", 0.1667, 0.6667, 0.3708], ["N", 0.3333, 1.0, 0.3708], ["N", 0.1667, 0.1667, 0.3708], ["N", 0.3333, 0.5, 0.3708], ["N", 0.5, 0.8333, 0.3708], ["N", 0.5, 0.3333, 0.3708], ["N", 0.6667, 0.6667, 0.3708], ["N", 0.8333, 1.0, 0.3708], ["N", 0.6667, 0.1667, 0.3708], ["N", 0.8333, 0.5, 0.3708], ["N", 0.0, 0.8333, 0.3708], ["N", 1.0, 0.3333, 0.3708], ["H", 0.3333, 1.0, 0.3486], ["H", 0.1667, 0.1667, 0.3486], ["H", 0.3333, 0.5, 0.3486], ["H", 0.5, 0.8333, 0.3486], ["H", 0.6667, 0.6667, 0.3486], ["H", 0.6667, 0.1667, 0.3486], ["H", 0.8333, 0.5, 0.3486], ["H", 0.0, 0.8333, 0.3486], ["H", 1.0, 0.3333, 0.3486], ["Ga", 0.0023, 0.4992, 0.0011], ["Ga", 0.1708, 0.8345, 0.0001], ["Ga", 0.9906, 0.989, 0.9998], ["Ga", 0.1664, 0.3341, 0.0028], ["Ga", 0.335, 0.6653, 0.999], ["Ga", 0.3341, 0.1672, 0.0057], ["Ga", 0.4971, 0.492, 0.9981], ["Ga", 0.6677, 0.8346, 0.9993], ["Ga", 0.4999, 0.0029, 0.9999], ["Ga", 0.6753, 0.3353, 0.9979], ["Ga", 0.8393, 0.6642, 0.0005], ["Ga", 0.8371, 0.1612, 0.9959], ["N", 0.1707, 0.6685, 0.0138], ["N", 0.3361, 0.0002, 0.0156], ["N", 0.1609, 0.1627, 0.0141], ["N", 0.3359, 0.5006, 0.0147], ["N", 0.4967, 0.8347, 0.0133], ["N", 0.5076, 0.3331, 0.014], ["N", 0.6682, 0.6635, 0.0122], ["N", 0.8302, 0.9986, 0.0148], ["N", 0.6712, 0.1664, 0.0117], ["N", 0.8359, 0.498, 0.0143], ["N", 0.0041, 0.8314, 0.0145], ["N", 0.9967, 0.3282, 0.0142], ["Ga", 0.1679, 0.6673, 0.0562], ["Ga", 0.3339, 0.9987, 0.0574], ["Ga", 0.1642, 0.1656, 0.0569], ["Ga", 0.3345, 0.501, 0.0567], ["Ga", 0.4992, 0.8334, 0.056], ["Ga", 0.5031, 0.3353, 0.0566], ["Ga", 0.6669, 0.6664, 0.0554], ["Ga", 0.8324, 0.0005, 0.0564], ["Ga", 0.6681, 0.1669, 0.0553], ["Ga", 0.8334, 0.4996, 0.0566], ["Ga", 0.0007, 0.8333, 0.0566], ["Ga", 0.9982, 0.3316, 0.0564], ["N", 0.0, 0.5, 0.0705], ["N", 0.1667, 0.8333, 0.0705], ["N", 0.0, 0.0, 0.0705], ["N", 0.1667, 0.3333, 0.0705], ["N", 0.3333, 0.6667, 0.0705], ["N", 0.3333, 0.1667, 0.0705], ["N", 0.5, 0.5, 0.0705], ["N", 0.6667, 0.8333, 0.0705], ["N", 0.5, 0.0, 0.0705], ["N", 0.6667, 0.3333, 0.0705], ["N", 0.8333, 0.6667, 0.0705], ["N", 0.8333, 0.1667, 0.0705], ["Ga", 0.0, 0.5, 0.1131], ["Ga", 0.1667, 0.8333, 0.1131], ["Ga", 0.0, 0.0, 0.1131], ["Ga", 0.1667, 0.3333, 0.1131], ["Ga", 0.3333, 0.6667, 0.1131], ["Ga", 0.3333, 0.1667, 0.1131], ["Ga", 0.5, 0.5, 0.1131], ["Ga", 0.6667, 0.8333, 0.1131], ["Ga", 0.5, 0.0, 0.1131], ["Ga", 0.6667, 0.3333, 0.1131], ["Ga", 0.8333, 0.6667, 0.1131], ["Ga", 0.8333, 0.1667, 0.1131], ["N", 0.1667, 0.6667, 0.127], ["N", 0.3333, 1.0, 0.127], ["N", 0.1667, 0.1667, 0.127], ["N", 0.3333, 0.5, 0.127], ["N", 0.5, 0.8333, 0.127], ["N", 0.5, 0.3333, 0.127], ["N", 0.6667, 0.6667, 0.127], ["N", 0.8333, 1.0, 0.127], ["N", 0.6667, 0.1667, 0.127], ["N", 0.8333, 0.5, 0.127], ["N", 0.0, 0.8333, 0.127], ["N", 1.0, 0.3333, 0.127], ["Ga", 0.1667, 0.6667, 0.1697], ["Ga", 0.3333, 1.0, 0.1697], ["Ga", 0.1667, 0.1667, 0.1697], ["Ga", 0.3333, 0.5, 0.1697], ["Ga", 0.5, 0.8333, 0.1697], ["Ga", 0.5, 0.3333, 0.1697], ["Ga", 0.6667, 0.6667, 0.1697], ["Ga", 0.8333, 1.0, 0.1697], ["Ga", 0.6667, 0.1667, 0.1697], ["Ga", 0.8333, 0.5, 0.1697], ["Ga", 0.0, 0.8333, 0.1697], ["Ga", 1.0, 0.3333, 0.1697], ["N", 0.0, 0.5, 0.1836], ["N", 0.1667, 0.8333, 0.1836], ["N", 0.0, 0.0, 0.1836], ["N", 0.1667, 0.3333, 0.1836], ["N", 0.3333, 0.6667, 0.1836], ["N", 0.3333, 0.1667, 0.1836], ["N", 0.5, 0.5, 0.1836], ["N", 0.6667, 0.8333, 0.1836], ["N", 0.5, 0.0, 0.1836], ["N", 0.6667, 0.3333, 0.1836], ["N", 0.8333, 0.6667, 0.1836], ["N", 0.8333, 0.1667, 0.1836], ["Ga", 0.0, 0.5, 0.2262], ["Ga", 0.1667, 0.8333, 0.2262], ["Ga", 0.0, 0.0, 0.2262], ["Ga", 0.1667, 0.3333, 0.2262], ["Ga", 0.3333, 0.6667, 0.2262], ["Ga", 0.3333, 0.1667, 0.2262], ["Ga", 0.5, 0.5, 0.2262], ["Ga", 0.6667, 0.8333, 0.2262], ["Ga", 0.5, 0.0, 0.2262], ["Ga", 0.6667, 0.3333, 0.2262], ["Ga", 0.8333, 0.6667, 0.2262], ["Ga", 0.8333, 0.1667, 0.2262], ["N", 0.1667, 0.6667, 0.2402], ["N", 0.3333, 1.0, 0.2402], ["N", 0.1667, 0.1667, 0.2402], ["N", 0.3333, 0.5, 0.2402], ["N", 0.5, 0.8333, 0.2402], ["N", 0.5, 0.3333, 0.2402], ["N", 0.6667, 0.6667, 0.2402], ["N", 0.8333, 1.0, 0.2402], ["N", 0.6667, 0.1667, 0.2402], ["N", 0.8333, 0.5, 0.2402], ["N", 0.0, 0.8333, 0.2402], ["N", 1.0, 0.3333, 0.2402], ["H", 0.3333, 1.0, 0.2624], ["H", 0.1667, 0.1667, 0.2624], ["H", 0.3333, 0.5, 0.2624], ["H", 0.5, 0.8333, 0.2624], ["H", 0.6667, 0.6667, 0.2624], ["H", 0.6667, 0.1667, 0.2624], ["H", 0.8333, 0.5, 0.2624], ["H", 0.0, 0.8333, 0.2624], ["H", 1.0, 0.3333, 0.2624], ["Si", 0.6356, 0.6856, 0.6622], ["N", 0.0954, 0.6551, 0.7396], ["O", 0.8869, 0.6615, 0.961], ["O", 0.8814, 0.344, 0.7486], ["Si", 0.3262, 0.8509, 0.6638], ["O", 0.7787, 0.2698, 0.8017], ["O", 0.21, 0.8711, 0.8089], ["O", 0.7215, 0.3498, 0.9576], ["O", 0.3166, 0.6238, 0.9574], ["O", 0.6385, 0.5108, 0.8145], ["O", 0.6826, 0.3894, 0.7735], ["Hf", 0.0159, 0.1864, 0.6777], ["N", 0.7337, 0.6906, 0.9258], ["N", 0.5019, 0.677, 0.8946], ["Si", 0.1215, 0.3201, 0.852], ["O", 0.1338, 0.4557, 0.9144], ["Hf", 0.9741, 0.4241, 0.8191], ["O", 0.6682, 0.3072, 0.6508], ["Hf", 0.7331, 0.5319, 0.6906], ["O", 0.0474, 0.2721, 0.8184], ["O", 0.6363, 0.6624, 0.6979], ["O", 0.4249, 0.2668, 0.7473], ["O", 0.6086, 0.1427, 0.755], ["Hf", 0.2209, 0.7588, 0.7746], ["O", 0.259, 0.0354, 0.8591], ["Hf", 0.2949, 0.2845, 0.9375], ["O", 0.3848, 0.1558, 0.6572], ["O", 0.8433, 0.0613, 0.6998], ["O", 0.8745, 0.5154, 0.8348], ["O", 0.1738, 0.3526, 0.9614], ["Hf", 0.277, 0.5095, 0.676], ["O", 0.1737, 0.1655, 0.7006], ["Hf", 0.3928, 0.7881, 0.8826], ["O", 0.0393, 0.8382, 0.7074], ["Si", 0.6556, 0.0853, 0.8731], ["Hf", 0.5148, 0.7054, 0.7294], ["O", 0.1192, 0.5515, 0.7893], ["O", 0.327, 0.9789, 0.7543], ["N", 0.3945, 0.1495, 0.8035], ["Hf", 0.274, 0.3003, 0.7326], ["O", 0.6865, 0.9661, 0.8581], ["N", 0.3483, 0.5069, 0.7186], ["O", 0.4335, 0.789, 0.84], ["Hf", 0.76, 0.4996, 0.9225], ["O", 0.8258, 0.6221, 0.7324], ["O", 0.4962, 0.3225, 0.8525], ["Si", 0.7057, 0.8881, 0.7716], ["N", 0.5096, 0.0105, 0.895], ["O", 0.9126, 0.8444, 0.8623], ["N", 0.1876, 0.8578, 0.6498], ["Hf", 0.4866, 0.9738, 0.7306], ["O", 0.614, 0.3026, 0.9086], ["Hf", 0.4716, 0.488, 0.867], ["O", 0.4865, 0.0492, 0.9574], ["O", 0.3074, 0.0784, 0.9164], ["Si", 0.9189, 0.0579, 0.9383], ["O", 0.3208, 0.9102, 0.6963], ["Si", 0.2454, 0.0219, 0.8226], ["Si", 0.5417, 0.2241, 0.674], ["Hf", 0.0522, 0.135, 0.7884], ["O", 0.1331, 0.3132, 0.7596], ["O", 0.1153, 0.0496, 0.8174], ["O", 0.8516, 0.9731, 0.9071], ["O", 0.471, 0.5611, 0.6515], ["Si", 0.3273, 0.023, 0.9484], ["O", 0.9289, 0.5684, 0.6905], ["Hf", 0.8159, 0.6558, 0.8376], ["O", 0.779, 0.1844, 0.895], ["O", 0.6939, 0.5757, 0.8761], ["N", 0.6753, 0.8438, 0.6505], ["N", 0.8328, 0.1377, 0.9539], ["Hf", 0.682, 0.1713, 0.9327], ["O", 0.8721, 0.9925, 0.7746], ["Hf", 0.1684, 0.9818, 0.6807], ["O", 0.0415, 0.0272, 0.6537], ["Si", 0.0711, 0.5257, 0.89], ["O", 0.8805, 0.7261, 0.7971], ["O", 0.0151, 0.8527, 0.9162], ["O", 0.8456, 0.1566, 0.6495], ["O", 0.6389, 0.9085, 0.8016], ["O", 0.0861, 0.139, 0.926], ["Hf", 0.7283, 0.7887, 0.8864], ["O", 0.0817, 0.3782, 0.7014], ["Hf", 0.6816, 0.0032, 0.6751], ["O", 0.4793, 0.9563, 0.6481], ["Hf", 0.4529, 0.1691, 0.8826], ["N", 0.919, 0.9345, 0.9619], ["O", 0.2133, 0.8753, 0.9609], ["Hf", 0.0796, 0.455, 0.7415], ["N", 0.4644, 0.4562, 0.9576], ["Si", 0.5947, 0.8415, 0.8331], ["O", 0.5598, 0.3496, 0.6953], ["O", 0.6429, 0.9315, 0.7443], ["Hf", 0.0706, 0.0042, 0.8862], ["Hf", 0.7306, 0.6001, 0.773], ["O", 0.5156, 0.8428, 0.6991], ["O", 0.642, 0.727, 0.8417], ["Hf", 0.5264, 0.6466, 0.9389], ["Si", 0.8978, 0.7952, 0.9417], ["O", 0.3862, 0.3506, 0.8993], ["O", 0.6098, 0.1726, 0.8505], ["N", 0.7427, 0.6231, 0.6513], ["N", 0.0432, 0.4166, 0.8602], ["N", 0.1675, 0.3485, 0.6507], ["Si", 0.9875, 0.6789, 0.7181], ["O", 0.3829, 0.7705, 0.7532], ["O", 0.3002, 0.6882, 0.6548], ["N", 0.1958, 0.6916, 0.8858], ["O", 0.6064, 0.812, 0.962], ["N", 0.6382, 0.7136, 0.7639], ["Si", 0.1611, 0.4882, 0.9485], ["Si", 0.3445, 0.1266, 0.7676], ["O", 0.2905, 0.4225, 0.8478], ["O", 0.1886, 0.1127, 0.7625], ["O", 0.5809, 0.1204, 0.6932], ["O", 0.089, 0.1797, 0.8689], ["Si", 0.739, 0.2801, 0.7672], ["Hf", 0.596, 0.3033, 0.8178], ["O", 0.9206, 0.5097, 0.9035], ["O", 0.0362, 0.4985, 0.9628], ["O", 0.3192, 0.1525, 0.9654]]}, "definitions": "The barrier for holes is the channel's valence edge less the insulator's, and that for electrons is the insulator's conduction edge less the channel's. By our own rule, the glass's valence edge passes over one filled level for every 20 anions, which in oxides usually puts it 0.2 to 0.7 eV under the highest, and with nitrogen can put it further. Its conduction edge passes over up to as many empty levels that are spread over fewer than ten atoms.", "run_times": ["r²SCAN and HSE06 on the channel's crystal (4 atoms): 11 s on 16 vCPUs (Intel Xeon).", "melt, quench and vibrations of the glass with PET-MAD, 6 runs (107 atoms): 1,753 to 2,466 s each on 4 vCPUs (AMD EPYC).", "r²SCAN relaxation of the glass in the DFT code, 6 runs (107 atoms): 233 to 1,098 s each on 16 vCPUs (Intel Xeon).", "levels of the glass in the DFT code, once with HSE06 and twice with dielectric-dependent PBE0, 6 runs (107 atoms): 593 to 858 s each on 16 vCPUs (Intel Xeon).", "melt and quench of the insulator on the channel with PET-MAD, 10 runs (289 atoms): 1,065 to 2,572 s each on 16 vCPUs (AMD EPYC).", "r²SCAN relaxation of the stack in the DFT code, 10 runs (379 atoms): 471 to 1,973 s each on 16 vCPUs (AMD EPYC, Intel Xeon)."]}